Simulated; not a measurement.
{"formula": "Bi1.25As0.75S3", "space_group": "Pnma", "property": "random alloy", "of": {"alloy": "(Bi1-xAsx)2S3", "x": 0.375}, "method": {"name": "r²SCAN+rVV10 on a special quasirandom cell of 120 atoms, at 0 K and without the entropy of mixing; the gap is HSE06's without spin–orbit coupling, self-consistent on one k-point, plus what a dense mesh adds in the end members, and with degenerate band edges averaged", "program": "The DFT code, and icet 4.0 for the arrangement", "known_error": "In our tests on 56 compounds of Tl, Pb or Bi, HSE06 without spin–orbit coupling missed the measured gap by 0.5 eV on average, and was usually too wide."}, "notes": ["A point with no name holds a band edge of an end member, and in the alloy may lie on a valley's slope.", "The distances are means over each shared site's 3 or 5 nearest atoms.", "As is spread evenly over 2 kinds of site, though real atoms may prefer one.", "Coordinates of k are in the reciprocal axes of the conventional cell."], "structure": {"cell": {"a": 11.398, "b": 3.854, "c": 11.155}, "sites": [[{"Bi": 0.625, "As": 0.375}, "4c", 0.0299, 0.25, 0.1728], [{"Bi": 0.625, "As": 0.375}, "4c", 0.3498, 0.25, 0.961], ["S", "4c", 0.048, 0.25, 0.6286], ["S", "4c", 0.2103, 0.25, 0.3073], ["S", "4c", 0.3736, 0.25, 0.5582]], "relaxed_in": "r²SCAN+rVV10", "starting_structure": "one between the relaxed Bi2S3 and As2S3, both begun in the structure of Bi2S3, which is a measured one from the Crystallography Open Database"}, "values": {"band_gap_eV": 2.16, "band_gap_with_spin_orbit_eV": 1.74, "gap_type": "indirect", "valence_top_at": "near k = (0.33, 0, 0)", "conduction_bottom_at": "Γ", "least_direct_gap_eV": 2.31, "gaps_to_the_conduction_edge_at_other_points_eV": {"zone-boundary point k = (0.5, 0, 0.5)": 2.18, "near k = (0, 0.26, 0)": 2.28}, "bowing_at_this_x_eV": null, "end_members_gaps_in_this_structure_eV": {"Bi2S3": 1.98}, "mixing_energy_meV_per_atom": 3.2, "interaction_parameter_eV_per_shared_site": 0.034, "formation_energy_eV_per_atom": -0.328, "density_g_per_cm3": 5.61, "volume_Å3_per_atom": 24.5, "volume_above_vegards_law_percent": 2.4, "mean_nearest_neighbour_distances_Å": {"Bi–S": 2.76, "As–S": 2.54}}, "ground_state": {"method": "r²SCAN+rVV10", "program": "dft", "energy_above_hull_meV_per_atom": 20}, "notes_on_the_results": {"notes": ["The gap with spin–orbit coupling is HSE06's, less the 0.42 eV that the coupling takes from r²SCAN+rVV10's gap in this cell.", "The bowing has no value, since the end members' structures differ too much. Taken as they stand, the gaps would give −0.50 eV.", "That figure is of the gap from near k = (0.33, 0, 0) to Γ, which is 1.98 eV in Bi2S3 and 2.14 in As2S3.", "In the form that it relaxes to, As2S3 has a gap of 1.80 eV.", "As2S3 keeps this space group, but differs much from Bi2S3 in its atoms' places or its cell's shape, and the mixing energy and Vegard's law are taken from that form.", "By a learned potential, As2S3 would distort in this structure and gain 20 meV per atom. Its energy and volume leave that out, while the alloy's cell was free to distort, so the mixing energy may be too low, and the departure from Vegard's law may be the distortion's.", "Among measured and predicted phases the hull is of Bi2S3 (Pnma) and As2S3 (P2_1/c), and lies 17 meV per atom below those end members.", "The structure is the supercell's average, in Bi2S3's symmetry, and the atoms lie up to 0.51 Å from its sites. A learned potential took the relaxation's first steps, and DFT finished it.", "The formation energy is relative to grey As, rhombohedral Bi and orthorhombic S₈."]}, "run_times": {"this_property": ["r²SCAN+rVV10 single point, 2 runs (20 atoms): 8 s (12 k-points) and 31 s (20 k-points, spin-polarised) on 4 vCPUs.", "r²SCAN+rVV10 relaxation (20 atoms, 20 k-points, 7 steps): 17 s on 4 vCPUs (AMD EPYC 9R45).", "r²SCAN+rVV10 relaxation (20 atoms, 90 k-points, 2 steps): 17 s on 16 vCPUs (AMD EPYC).", "r²SCAN+rVV10 single point with band energies, 3 runs (20 atoms, 20 k-points): from 5 s (bands at 22 k-points) to 8 s (bands at 59 k-points) on 16 vCPUs (AMD EPYC), summing to 20 s.", "r²SCAN+rVV10 single point with band energies, 2 runs (20 atoms, 20 k-points, bands at 10 k-points): 9 to 11 s each on 4 vCPUs (AMD EPYC).", "r²SCAN+rVV10+SOC single point with band energies, 2 runs (20 atoms, 12 k-points): 13 s (bands at 16 k-points) and 18 s (with a search for the band edges over many further k-points) on 16 vCPUs (AMD EPYC).", "The learned potential PET-MAD, first guess at the structure, which DFT may not use (20 atoms): 13 s on 4 vCPUs (Intel Xeon).", "r²SCAN+rVV10 single point, 4 runs (20 atoms): from 42 s (24 k-points, spin-polarised) to 54 s (48 k-points) on 4 vCPUs (Intel Xeon), summing to 3.2 min.", "r²SCAN+rVV10 relaxation, 5 runs: from 5 s (20 atoms, 24 k-points, 2 steps) to 5.0 min (120 atoms, 2×2×2 k-mesh, 8 steps) on 16 vCPUs, summing to 5.6 min.", "r²SCAN+rVV10 relaxation (20 atoms, 12 k-points, 9 steps): 56 s on 4 vCPUs (Intel Xeon).", "r²SCAN+rVV10 single point with band energies, 4 runs: from 7 s (20 atoms, 24 k-points, bands at 15 k-points) to 2.6 min (120 atoms, 1 k-point, bands at 8 k-points) on 16 vCPUs (Intel Xeon), summing to 3.2 min.", "r²SCAN+rVV10 single point with band energies, 3 runs (20 atoms): from 13 s (6 k-points, bands at 5 k-points) to 30 s (24 k-points, bands at 10 k-points) on 4 vCPUs (Intel Xeon), summing to 57 s.", "The learned potential PET-MAD, relaxations of the shaken end members, with the choice of their supercell (120 atoms): 2.4 min on 4 vCPUs (Intel Xeon).", "HSE06 single point with band energies, 2 runs (20 atoms, bands at 5 k-points): 24 s (24 k-points) and 24 s (32 k-points) on 32 vCPUs (Intel Xeon).", "HSE06 single point with band energies, 2 runs (20 atoms, 6 k-points, bands at 5 k-points): 41 to 61 s each on 16 vCPUs (Intel Xeon).", "icet and the learned potential PET-MAD, search for a special quasirandom structure, and its relaxation to start DFT from (120 atoms): 88 s on 4 vCPUs (Intel Xeon).", "r²SCAN+rVV10+SOC single point with band energies, 3 runs: from 13 s (20 atoms, 6 k-points, bands at 5 k-points) to 3.3 min (120 atoms, 1 k-point, bands at 2 k-points) on 16 vCPUs (Intel Xeon), summing to 3.8 min.", "HSE06 single point with unfolded bands (120 atoms, 1 k-point, bands at 5 k-points): 85 min on 32 vCPUs (Intel Xeon).", "Together these used 51 vCPU-hours.", "Of these, the runs added for a random alloy's supercell (methods run: r²SCAN+rVV10, a learned potential, HSE06, r²SCAN+rVV10+SOC) used 50 vCPU-hours.", "A calculation may also rest on runs that weren't added for it.", "Its runs, timed or not, include those on its pure end members."]}}